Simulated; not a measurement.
{"formula": "NiO2", "space_group": "P6_3mc", "property": "infrared spectrum", "method": {"name": "r²SCAN+U+rVV10 (U = 2.4 eV on Ni), from the harmonic vibrations at Γ and the Born charges, with the response to a field in r²SCAN+U (U = 2.4 eV on Ni)", "program": "dft", "known_error": "In our tests of r²SCAN on 200 measured infrared and Raman lines of 41 crystals, half of the frequencies were within 1.6% and nine in ten within 7%, soft ones worst, but no intensity was compared with a measurement."}, "notes": ["By symmetry, the optical modes are 3E2, seen in Raman spectra alone; 2A1 + 2E1, seen in both Raman and infrared spectra; and 3B1, seen in neither.", "Only a few kinds of bond are examined in naming a mode's motion, so it may also stretch others.", "The lines are at their harmonic, transverse frequencies. Stability away from Γ wasn't calculated. Intensities are areas, averaged over directions and for a mole of the formula as it's written. A relative one has the largest as 100, and is null where symmetry forbids the line. Brackets give the direction of the field that is absorbed. Only the main shares of the kinetic energy are given.", "The remaining notes are on the crystal's structure and ground state.", "In a compound of low-spin Fe, Co or Ni without moments, the gap in r²SCAN+U+rVV10 can be too wide as well as too narrow."], "values": {"infrared_active_lines": 4, "strongest_line_cm-1": 601, "its_intensity_km_per_mol": 1798, "total_intensity_km_per_mol": 1815, "highest_polar_longitudinal_frequency_cm-1": 698, "lines": [{"frequency_cm-1": 39, "symmetry": "E2", "relative_intensity": null, "raman_active": true, "kinetic_energy": "Ni 65%, O 35%"}, {"frequency_cm-1": 76, "symmetry": "B1", "relative_intensity": null, "raman_active": false, "kinetic_energy": "Ni 66%, O 34%"}, {"frequency_cm-1": 543, "symmetry": "E2", "relative_intensity": null, "raman_active": true, "kinetic_energy": "O 100%"}, {"frequency_cm-1": 545, "symmetry": "E1 (⊥ c)", "relative_intensity": 0, "raman_active": true, "kinetic_energy": "O 100%"}, {"frequency_cm-1": 593, "symmetry": "B1", "relative_intensity": null, "raman_active": false, "kinetic_energy": "O 100%"}, {"frequency_cm-1": 601, "symmetry": "E1 (⊥ c)", "relative_intensity": 100, "raman_active": true, "kinetic_energy": "O 65%, Ni 35%", "motion": "stretches Ni–O"}, {"frequency_cm-1": 604, "symmetry": "A1 (∥ c)", "relative_intensity": 0, "raman_active": true, "kinetic_energy": "O 100%"}, {"frequency_cm-1": 606, "symmetry": "E2", "relative_intensity": null, "raman_active": true, "kinetic_energy": "O 65%, Ni 35%", "motion": "stretches Ni–O"}, {"frequency_cm-1": 692, "symmetry": "A1 (∥ c)", "relative_intensity": 0, "raman_active": true, "kinetic_energy": "O 65%, Ni 35%"}, {"frequency_cm-1": 703, "symmetry": "B1", "relative_intensity": null, "raman_active": false, "kinetic_energy": "O 66%, Ni 34%"}]}, "structure": {"cell": {"a": 2.77, "c": 8.703}, "sites": [["Ni", "2b", "1/3", "2/3", 0], ["O", "2a", 0, 0, 0.1085], ["O", "2b", "1/3", "2/3", 0.3916]], "relaxed_in": "r²SCAN+U+rVV10 (U = 2.4 eV on Ni)", "starting_structure": "a calculated one from the Alexandria database"}, "ground_state": {"method": "r²SCAN+U+rVV10", "program": "dft", "energy_above_hull_meV_per_atom": 155, "magnetic_order": "none"}, "notes_on_the_results": {"notes": ["The Born charges, as means over directions and each element's atoms, are 3.10 for Ni and −1.55 for O. A line's dipole needn't follow from the mean Born charges, since their principal values run from 0.54 to 4.37 for Ni and from −2.21 to −0.27 for O."]}, "run_times": {"this_property": ["r²SCAN+U+rVV10 finite-difference Γ-point phonons with their ground state (6 atoms, 300 k-points): 10 s on 16 vCPUs (AMD EPYC).", "r²SCAN+U DFPT permittivity and Born charges with their ground state (6 atoms, 300 k-points, further k-points of its own for the field's response): 37 s on 4 vCPUs (AMD EPYC).", "Together these used 5.1 vCPU-minutes."]}}